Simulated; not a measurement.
{"material": "amorphous SiO₂/largely crystalline HfO₂ with an oxide layer of 50% Ce and 50% Li", "family": "dipole layers between amorphous silica and largely crystalline hafnia", "design": {"dopant": "Li", "codopant": "Ce", "share": 50}, "added_cations_1e14_per_cm2": {"Ce": 3.63, "Li": 3.63}, "method": "Learned potentials made this structure. NEP89 quenched the two films, and PET-MAD relaxed them, and then, with every mass set to 25 u, melted the middle of the stack at 5000 K, held it at 3200 K for 4.5 ps, cooled it to 1400 K in 9 ps and then to 100 K, and relaxed it. r²SCAN at 500 eV (PAW, Γ point, dipole correction) then relaxed it for up to 12 steps, towards 0.12 eV/Å. Atoms tagged 0 stayed where the potentials put them, and those tagged 2 moved as one body. The undoped stacks' and crystalline oxides' values were calculated beforehand in the DFT code, with the same PAW files. A threshold shift is the vacuum step of a blank, which is the same stack with a layer of HfO₂, less this stack's.", "check_against_measurements": "This method missed its check: for six elements, differences between mean shifts were 0.32 V off, where 0.25 was allowed and predicting no change gives 0.44. That supports a large change's direction, and not its size. The other quantities are unchecked. No measured shift was compared for Ce. No measured shift was compared for Li.", "limits": "There is no silicon channel, gate metal or fixed charge, and the layer was put at the interface by hand. The potentials have no explicit long-range electrostatics. PET-MAD's energies favour large dipoles more than r²SCAN's do, so it probably exaggerates differences between layers. The slab's free faces can set its gap. The melt's height is fixed by an assumed volume for each oxide, which the added thickness mostly repeats.", "note": "This is one small glass. Its step scatters from glass to glass by 0.6 to 1.2 V, depending on the layer, so only the mean of many is a prediction. A state's shares are as the DFT code divides it among the atoms, and another division would give other shares.", "zero_of_the_shifts": "The blank only adds HfO₂ to HfO₂, which should shift nothing, yet its vacuum step lies 0.26 ± 0.05 V from that of the stack with no layer, for an unknown cause. So the zero of these shifts is unsure by about that much, and those from the blank were mostly more negative than the measured ones.", "threshold_shift_of_all_cells_V": {"mean": -0.729, "standard_error": 0.064, "cells": 121, "mean_from_the_stack_with_no_layer": -0.467}, "r2SCAN": {"vacuum_step_hafnia_less_silica_eV": -0.053, "slab_gap_eV": 1.31, "highest_filled_state_shares": {"O": 0.93, "Si": 0.02, "Hf": 0.02, "Ce": 0.04, "Li": 0.0}, "lowest_empty_state_shares": {"O": 0.03, "Si": 0.0, "Hf": 0.0, "Ce": 0.97, "Li": 0.0}, "threshold_shift_V": -1.408, "largest_force_left_eV_per_angstrom": 0.733, "dopants": {"Ce": {"effective_coordination_number": 4.04, "oxygen_bond_angstrom": 2.16, "share_of_its_oxygens_on_Si": 0.5, "share_of_its_oxygens_on_Hf": 0.44}, "Li": {"effective_coordination_number": 3.07, "oxygen_bond_angstrom": 1.93, "share_of_its_oxygens_on_Si": 0.62, "share_of_its_oxygens_on_Hf": 0.54}}, "Si_O_Si_bridges": 40, "oxygens_on_one_Si": 16, "O_O_bonds": 0}, "structure_from_the_learned_potentials": {"cell_angstrom": [10.5, 10.5, 28.0], "elements": "O Si O O O O O O O O O O O Si Si Si O O Si Si O O O O Si Si O Si Si O Si O Si O O O O Si O Si Si O O O Si O O O O O Si O O O O O O O Si O Si O Si O O Si Si Si Si O O O Hf O O Hf Hf O O O O O O O O O O O O Hf O O O Hf O Hf O O O O O O Hf O Hf O O Hf Hf Hf O O Hf O O O Hf Hf O O O O Hf O Hf Hf O Hf O Hf O Hf O O Hf Hf O O O Hf O O O Hf O Ce O Li Li O O Ce Li Ce O O Li O Ce O O O", "tags": "011001110001000011001101111100011001001110000010100101100001111000110011111211222221112122211112112122211122112122221122112121221122211222111212111111111111111111", "positions_angstrom": [[9.02, 7.674, 5.921], [8.874, 9.168, 11.791], [3.482, 6.919, 10.638], [6.569, 7.898, 8.531], [5.704, 0.952, 7.573], [6.253, 2.66, 12.34], [3.378, 7.539, 15.714], [2.422, 1.854, 9.461], [7.184, 9.766, 5.984], [5.627, 4.313, 5.355], [6.888, 3.154, 7.24], [1.335, 3.526, 11.324], [9.786, 10.264, 5.881], [10.114, 6.482, 6.26], [3.222, 9.884, 6.202], [6.782, 3.162, 5.612], [8.272, 8.327, 10.51], [3.684, 6.024, 18.521], [4.653, 4.762, 6.621], [9.652, 3.538, 5.896], [5.934, 6.277, 10.315], [1.058, 6.161, 10.587], [3.261, 10.345, 7.754], [5.634, 2.843, 9.669], [4.763, 6.266, 11.428], [2.419, 6.175, 9.616], [1.978, 9.83, 10.007], [0.776, 1.873, 15.291], [9.175, 4.836, 8.518], [6.327, 1.685, 5.121], [5.993, 0.391, 6.049], [6.7, 10.175, 9.724], [1.214, 10.032, 11.464], [0.166, 2.249, 5.754], [3.303, 5.57, 6.197], [10.058, 5.102, 12.441], [5.41, 5.811, 7.587], [2.508, 6.942, 6.614], [9.392, 8.278, 13.005], [5.165, 3.181, 11.253], [7.61, 8.978, 9.155], [2.224, 7.022, 8.206], [3.272, 8.268, 6.121], [9.987, 6.098, 7.852], [8.67, 9.215, 6.412], [1.891, 0.118, 5.58], [6.079, 6.402, 15.998], [4.352, 3.371, 7.458], [5.003, 2.117, 14.726], [10.084, 5.055, 5.449], [0.534, 0.724, 6.284], [9.812, 4.304, 9.884], [1.067, 7.062, 5.902], [3.829, 2.307, 11.525], [4.707, 4.672, 11.721], [8.748, 9.251, 8.033], [8.274, 3.358, 5.04], [9.363, 3.619, 7.479], [5.638, 2.512, 8.046], [4.662, 10.061, 13.016], [6.34, 2.602, 14.004], [5.159, 7.325, 12.58], [0.304, 4.78, 11.076], [4.597, 10.316, 5.481], [0.81, 0.624, 7.913], [6.348, 6.304, 8.787], [2.294, 2.279, 11.074], [5.692, 4.86, 15.687], [2.168, 0.381, 8.803], [7.698, 5.417, 8.782], [7.647, 10.0, 12.472], [2.843, 4.712, 9.281], [0.096, 7.171, 17.163], [8.777, 3.54, 17.455], [7.106, 8.885, 19.124], [1.959, 0.758, 22.527], [1.547, 1.444, 18.613], [0.18, 7.541, 15.229], [3.708, 7.157, 22.959], [3.708, 9.964, 22.9], [7.207, 9.966, 22.907], [7.21, 1.908, 22.958], [3.709, 4.715, 22.905], [1.535, 5.612, 16.82], [7.067, 3.603, 19.337], [5.267, 8.713, 17.284], [8.948, 4.761, 20.951], [8.735, 6.163, 16.988], [8.957, 7.483, 21.144], [8.958, 0.761, 22.53], [5.457, 10.009, 20.946], [2.478, 3.223, 17.232], [3.925, 8.815, 19.381], [5.322, 10.226, 18.772], [0.078, 5.831, 18.873], [1.959, 6.009, 22.532], [5.864, 3.96, 17.093], [4.15, 4.724, 15.299], [8.947, 10.01, 20.946], [6.678, 4.139, 14.585], [7.206, 4.717, 22.913], [5.457, 4.761, 20.95], [5.46, 0.76, 22.531], [10.42, 0.859, 14.368], [5.318, 4.833, 18.906], [3.734, 3.618, 19.387], [3.708, 1.905, 22.957], [0.209, 3.346, 21.432], [7.213, 2.264, 17.661], [1.928, 4.661, 18.665], [1.956, 4.757, 20.949], [3.43, 0.736, 18.299], [3.71, 8.595, 21.429], [1.959, 2.23, 21.14], [5.459, 7.482, 21.146], [1.956, 10.006, 20.944], [3.799, 1.468, 16.24], [8.698, 5.016, 18.742], [0.206, 9.965, 22.897], [0.209, 7.157, 22.957], [7.126, 0.948, 19.183], [0.102, 0.283, 19.14], [0.209, 8.594, 21.428], [7.62, 1.708, 14.423], [7.208, 3.351, 21.434], [8.763, 10.247, 18.742], [7.21, 7.159, 22.96], [3.709, 3.346, 21.431], [0.612, 3.197, 19.254], [7.233, 7.655, 17.316], [0.21, 1.906, 22.956], [8.957, 6.011, 22.535], [5.461, 2.233, 21.146], [5.61, 1.095, 17.145], [3.333, 7.828, 17.742], [5.46, 6.01, 22.535], [8.959, 2.234, 21.143], [0.207, 4.715, 22.903], [3.587, 10.229, 15.441], [2.221, 4.366, 15.374], [1.954, 5.519, 13.793], [1.958, 7.48, 21.142], [2.316, 2.223, 14.764], [7.208, 8.6, 21.432], [8.487, 0.776, 16.986], [0.739, 7.085, 13.301], [10.113, 10.058, 11.198], [9.19, 4.416, 15.929], [2.623, 3.343, 8.294], [1.477, 8.3, 18.0], [0.179, 3.411, 15.181], [5.658, 9.449, 11.503], [9.884, 3.504, 13.428], [4.893, 8.493, 14.891], [1.672, 1.04, 11.908], [9.103, 8.634, 17.529], [2.883, 0.211, 13.638], [7.166, 8.855, 15.496], [8.577, 10.306, 14.868], [1.746, 9.027, 12.568], [6.919, 6.168, 18.776], [1.016, 1.157, 16.724]]}, "structure_after_r2SCAN": {"cell_angstrom": [10.5, 10.5, 28.0], "elements": "O Si O O O O O O O O O O O Si Si Si O O Si Si O O O O Si Si O Si Si O Si O Si O O O O Si O Si Si O O O Si O O O O O Si O O O O O O O Si O Si O Si O O Si Si Si Si O O O Hf O O Hf Hf O O O O O O O O O O O O Hf O O O Hf O Hf O O O O O O Hf O Hf O O Hf Hf Hf O O Hf O O O Hf Hf O O O O Hf O Hf Hf O Hf O Hf O Hf O O Hf Hf O O O Hf O O O Hf O Ce O Li Li O O Ce Li Ce O O Li O Ce O O O", "tags": "011001110001000011001101111100011001001110000010100101100001111000110011111211222221112122211112112122211122112122221122112121221122211222111212111111111111111111", "positions_angstrom": [[9.02, 7.674, 5.921], [8.946, 8.967, 11.758], [3.438, 6.689, 10.682], [6.569, 7.898, 8.531], [5.704, 0.952, 7.573], [6.188, 2.269, 12.322], [3.226, 7.224, 15.512], [2.406, 1.849, 9.467], [7.184, 9.766, 5.984], [5.627, 4.313, 5.355], [6.888, 3.154, 7.24], [1.224, 3.477, 11.374], [9.786, 10.264, 5.881], [10.114, 6.482, 6.26], [3.222, 9.884, 6.202], [6.782, 3.162, 5.612], [8.332, 8.174, 10.456], [3.651, 5.467, 18.501], [4.653, 4.762, 6.621], [9.652, 3.538, 5.896], [5.905, 6.35, 10.309], [0.994, 6.128, 10.532], [3.261, 10.345, 7.754], [5.611, 2.736, 9.678], [4.771, 6.122, 11.44], [2.358, 6.099, 9.582], [1.997, 9.794, 9.97], [0.791, 1.509, 15.35], [9.175, 4.836, 8.518], [6.327, 1.685, 5.121], [5.993, 0.391, 6.049], [6.788, 10.123, 9.78], [1.245, 9.928, 11.452], [0.166, 2.249, 5.754], [3.303, 5.57, 6.197], [10.018, 5.157, 12.415], [5.41, 5.811, 7.587], [2.508, 6.942, 6.614], [9.488, 8.098, 12.978], [5.178, 2.998, 11.284], [7.658, 8.921, 9.165], [2.224, 7.022, 8.206], [3.272, 8.268, 6.121], [9.987, 6.098, 7.852], [8.67, 9.215, 6.412], [1.891, 0.118, 5.58], [6.032, 5.867, 15.974], [4.352, 3.371, 7.458], [4.852, 1.753, 14.664], [10.084, 5.055, 5.449], [0.534, 0.724, 6.284], [9.753, 4.26, 9.884], [1.067, 7.062, 5.902], [3.734, 2.318, 11.572], [4.912, 4.539, 11.705], [8.748, 9.251, 8.033], [8.274, 3.358, 5.04], [9.363, 3.619, 7.479], [5.638, 2.512, 8.046], [4.796, 9.973, 12.929], [6.27, 2.105, 13.998], [5.099, 7.157, 12.629], [0.233, 4.771, 11.055], [4.597, 10.316, 5.481], [0.81, 0.624, 7.913], [6.348, 6.304, 8.787], [2.212, 2.248, 11.076], [5.656, 4.361, 15.569], [2.168, 0.381, 8.803], [7.698, 5.417, 8.782], [7.684, 9.717, 12.465], [2.688, 4.63, 9.182], [0.023, 6.624, 17.105], [8.648, 2.971, 17.256], [7.0, 8.278, 19.017], [1.884, 0.157, 22.398], [1.497, 0.698, 18.824], [0.097, 7.213, 15.207], [3.633, 6.556, 22.829], [3.633, 9.363, 22.77], [7.132, 9.365, 22.778], [7.135, 1.306, 22.828], [3.634, 4.113, 22.775], [1.669, 5.303, 16.751], [7.003, 2.99, 19.186], [5.141, 8.161, 17.17], [8.874, 4.16, 20.822], [8.669, 5.604, 16.852], [8.883, 6.881, 21.014], [8.883, 0.159, 22.4], [5.382, 9.408, 20.816], [2.727, 2.992, 17.016], [3.804, 8.225, 19.237], [5.204, 9.645, 18.665], [0.016, 5.17, 18.692], [1.884, 5.408, 22.402], [5.686, 3.386, 16.942], [4.169, 4.414, 14.954], [8.873, 9.408, 20.816], [6.733, 3.62, 14.565], [7.132, 4.116, 22.783], [5.383, 4.16, 20.821], [5.385, 0.158, 22.402], [10.394, 0.424, 14.556], [5.257, 4.257, 18.789], [3.675, 3.017, 19.29], [3.634, 1.304, 22.828], [0.135, 2.744, 21.302], [7.132, 1.659, 17.509], [1.927, 4.082, 18.536], [1.881, 4.155, 20.82], [3.422, 0.261, 18.327], [3.636, 7.993, 21.299], [1.885, 1.629, 21.01], [5.384, 6.881, 21.016], [1.881, 9.404, 20.815], [3.677, 1.131, 16.326], [8.617, 4.404, 18.572], [0.132, 9.363, 22.768], [0.135, 6.556, 22.828], [7.018, 0.359, 19.053], [0.022, -0.475, 19.044], [0.134, 7.993, 21.298], [7.413, 1.098, 14.518], [7.134, 2.749, 21.305], [8.63, 9.628, 18.668], [7.135, 6.557, 22.83], [3.635, 2.744, 21.302], [0.623, 2.548, 19.098], [7.15, 7.076, 17.205], [0.136, 1.304, 22.827], [8.882, 5.41, 22.405], [5.386, 1.631, 21.016], [5.514, 0.512, 17.004], [3.212, 7.197, 17.591], [5.385, 5.409, 22.406], [8.884, 1.632, 21.014], [0.133, 4.114, 22.773], [3.482, 9.943, 15.329], [2.28, 4.036, 15.275], [1.828, 5.1, 13.696], [1.884, 6.878, 21.012], [2.278, 1.887, 14.656], [7.133, 7.998, 21.302], [8.502, 0.219, 16.946], [0.891, 6.959, 13.342], [10.14, 9.911, 11.197], [8.947, 3.854, 15.676], [2.589, 3.255, 8.207], [1.389, 7.75, 17.967], [0.209, 3.055, 15.212], [5.748, 9.242, 11.48], [10.622, 3.746, 13.403], [4.776, 8.326, 14.853], [1.624, 0.969, 11.873], [9.024, 8.046, 17.463], [3.37, 0.708, 13.575], [7.112, 8.356, 15.445], [8.612, 9.742, 14.858], [1.812, 8.841, 12.444], [6.862, 5.566, 18.663], [1.3, 0.871, 16.798]]}, "run_times": ["melt and quench of 2 cells with the learned potential PET-MAD, 64 runs (162 atoms): 2,129 to 5,358 s each on 4 vCPUs (AMD EPYC, Intel Xeon).", "r²SCAN relaxation, 128 runs (162 atoms): 332 to 5,263 s each on 16 vCPUs (AMD EPYC, Intel Xeon).", "HSE06 single point, 4 runs (162 atoms): 456 to 1,578 s each on 16 vCPUs (AMD EPYC, Intel Xeon)."]}